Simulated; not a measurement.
{"formula": "Rb6MgO4", "space_group": "P6_3mc", "property": "band gap", "method": {"name": "HSE06, without phonons or spin–orbit coupling, but for the values that name the coupling", "program": "dft", "known_error": "In our tests on 150 semiconductors to which it gave 1 to 4 eV, HSE06 missed the measured gap by 0.3 eV on average, and was up to about 1 eV too narrow in ionic ones."}, "structure": {"cell": {"a": 8.898, "c": 6.888}, "sites": [["Rb", "6c", 0.1436, 0.8564, 0], ["Rb", "6c", 0.4629, 0.5371, 0.3251], ["Mg", "2b", "1/3", "2/3", 0.7229], ["O", "2b", "1/3", "2/3", 0.0156], ["O", "6c", 0.2065, 0.7935, 0.627]], "relaxed_in": "r²SCAN", "starting_structure": "a calculated one from the Alexandria database"}, "values": {"band_gap_eV": 2.63, "gap_type": "direct", "valence_top_at": "Γ", "conduction_bottom_at": "Γ", "least_direct_gap_eV": 2.63, "band_gap_with_spin_orbit_eV": 2.63}, "ground_state": {"method": "r²SCAN", "program": "dft", "energy_above_hull_meV_per_atom": 0, "band_gap_eV": 1.8, "magnetic_order": "none"}, "notes_on_the_results": {"notes": ["Spin–orbit coupling doesn't change the gap in r²SCAN on this structure, and so is taken not to change HSE06's."]}, "run_times": {"this_property": ["HSE06 single point with band energies (22 atoms, 36 k-points, bands at 2 k-points): 88 s on 16 vCPUs (Intel Xeon).", "r²SCAN+SOC single point with band energies (22 atoms, 36 k-points, with a search for the band edges over many further k-points): 3.0 min on 16 vCPUs (Intel Xeon).", "Together these used 71 vCPU-minutes.", "Of these, the runs added for a study of the band edges with spin–orbit coupling (methods run: r²SCAN+SOC) used 47 vCPU-minutes.", "A calculation may also rest on runs that weren't added for it."]}}